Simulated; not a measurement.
{"formula": "LaPr2NdN4", "space_group": "P2/m", "property": "refractive index and optical absorption", "method": {"name": "r²SCAN by independent particles, moved to HSE06's gap, without excitons, local fields, phonons or spin–orbit coupling", "program": "our DFT code"}, "notes": ["Optical spectrum by independent particles, in our DFT code with r²SCAN, without excitons, local fields, phonons or spin–orbit coupling. Every transition is moved up by 0.47 eV, which makes the least direct gap 0.62 eV, as in HSE06. That is also its band gap.", "Coordinates of k are in the reciprocal axes of the conventional cell.", "The remaining notes are on the crystal's structure and ground state.", "Pr and Nd are calculated as trivalent, with their 4f electrons held in the core, so those moments and levels are left out. Their PAW files are pslibrary's, regenerated with an added f projector that was set by agreement with VASP."], "caution": "Some of these results are doubtful; see the notes after them.", "values": {"refractive_index_at_589_nm": null, "onset_of_direct_absorption_at_1_per_μm_eV": null}, "structure": {"cell": {"a": 6.396, "b": 3.693, "c": 6.397, "beta": 109.45}, "sites": [["La", "1a", 0, 0, 0], ["Pr", "1e", 0.5, 0.5, 0], ["Pr", "1g", 0.5, 0, 0.5], ["Nd", "1f", 0, 0.5, 0.5], ["N", "2m", 0.2488, 0, 0.7478], ["N", "2n", 0.2504, 0.5, 0.2522]], "relaxed_in": "r²SCAN", "starting_structure": "a calculated one from the Alexandria database"}, "ground_state": {"method": "r²SCAN", "program": "our DFT code", "energy_above_hull_meV_per_atom": 6, "magnetic_order_without_4f_moments": "none"}, "notes_on_the_results": {"notes": ["The unshifted direct gap is under 0.15 eV. The dipoles grow as one over that gap, and a shift doesn't shrink them, so the absorption near the edge can be far too high. So none of the figures in these notes is given as a value.", "The transition across r²SCAN's least direct gap, at the zone-boundary point k = (0.5, 0.5, −0.5), is allowed: its Kane energy 2|p|²/m is 1.22 eV, as a mean over polarisations. Both ends of the gap are degenerate there, and the Kane energy is for one state at one end, summed over those at the other. If their numbers differ, that one state is at the end with fewer.", "Averaged over polarisations, absorption reaches 1 per μm (10⁴ cm⁻¹) at 0.62 eV, which is at the band gap of 0.62 eV, and 10 per μm at 0.77 eV. At 589 nm (2.10 eV) it is 22 per μm.", "The polarisations' onsets lie close together: their spread, from where one reaches 1 per μm to where all do, is 0.02 eV.", "Up to 8 eV, the mean ε₂, smoothed by 0.1 eV, has a peak of 11 at 0.9 eV.", "With the ions held, the mean permittivity is 13.83 in the static limit, for a long-wave index of 3.72 and a birefringence of 0.085. At 589 nm the mean refractive index is 2.63 (2.62 along b, 2.62 at 51° from c and 2.65 at 32° from a), with a birefringence of 0.036. That photon's energy lies above the direct gap, so the index there is the real part of a complex one, and can change fast with the wavelength. The mean index doesn't rise from 656 nm to 486, where it is 2.72 and 2.55, so it has no Abbe number.", "Sunlight (AM1.5G) offers 61.5 mA/cm² above the band gap of 0.62 eV, of which a film 500 nm thick on a mirror, with no reflection at its front, absorbs 61.4. With only the radiative loss of a perfect absorber with that gap, the film's efficiency would be 19.8%.", "The shift exceeds the gap that it corrects, so the strength of the absorption near the edge is uncertain. The 4f electrons of Pr and Nd are held in the core, so every transition from or to them is missing. r²SCAN misplaces the f levels of La, so the transitions from or to them are unreliable.", "The remaining notes are on the crystal's structure and ground state.", "In r²SCAN, a gap as narrow as this crystal's is often half the real one, or less."], "on_the_method": {"known_error": "Our tests don't cover a spectrum that fails its checks."}}, "run_times": {"this_property": ["Our DFT code, HSE06 single point with band energies, 2 runs (8 atoms, 120 k-points): 2.9 min (bands at 2 k-points) and 4.0 min (bands at 5 k-points) on 16 vCPUs (Intel Xeon).", "Our DFT code, r²SCAN single point with independent-particle optics, 2 runs (8 atoms, 240 k-points): 24 s (1 k-point for the optics, 38 empty bands) and 26 min (56 empty bands, k·p interpolation between the k-points) on 4 vCPUs (Intel Xeon).", "Together these used 3.6 vCPU-hours."]}}